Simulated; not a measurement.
{"fragment": "Cp", "formula": "C5H5", "abbreviations": {"Cp": "cyclopentadienyl, C5H5"}, "face": "Rh(111)", "about": "Part of a network of reactions for the thermal atomic layer deposition of Rh on itself. The slab was cut from the crystal at rev-vdW-DF2's lattice (a = 3.811 Å), and is 6.6 Å thick, with its lowest 50% of atoms held. In rev-vdW-DF2's tests of this slab with Cl, CO and an adatom, a finer k-mesh than the energies' moved an energy of adsorption by up to 0.01 eV (0.6%), a wider cell (where the site was the same) by 0.04 eV (2.1%), and more held layers by 0.06 eV (3.0%), where the percentages are of those energies' mean size. The clean slab has no moment in rev-vdW-DF2, but r²SCAN+rVV10 has a magnetic state that is 3 meV an atom lower, which isn't used.", "method": "Plane-wave PAW DFT. rev-vdW-DF2 made the structures and vibrations, from starts that learned potentials proposed, and r²SCAN+rVV10, optB88-vdW and RPBE are single points on those structures. optB88-vdW is close kin to rev-vdW-DF2, so their agreement shows little, and RPBE has no dispersion, so it binds large fragments too weakly. A star marks what is adsorbed. Each fragment is alone in its cell on a clean face, where a film that grows is crowded and rough. Energies are electronic, with no zero-point energy unless they say so. The slab is Rh64, with its lowest 32 atoms held, in a cell of 1.01 nm² by 22.5 Å, with a dipole correction. Its k-mesh is 2×2 shifted for structures and 3×3 shifted for energies, which are extrapolated from a Gaussian smearing of 0.2 eV. Each energy had a search for lower electronic states. rev-vdW-DF2's also tested for a magnet, and the other methods have spin only where it found one. Free molecules and solids were relaxed in rev-vdW-DF2 too, in cells and meshes of their own, and each method has one cutoff for them and the slab. Atoms count as bonded within 1.22 times the sum of their covalent radii plus 0.1 Å, and hollows of different stacking aren't told apart. Wavenumbers are with the slab held still, so by the reduced mass the stretch of a bond to one of its atoms is too low, by up to about half where that atom is much the lighter.", "search": "The learned potential PET-MAD relaxed 64 starts, which were made by docking it at random sites. It then tried 32 changes to the lowest. Another learned potential relaxed 96 more starts. DFT relaxed 2 of the proposed structures.", "known_errors": ["Against 9 binding energies of H, O and small molecules on Ru, Rh and Ir, derived from measurements, the mean absolute error was 0.33 eV (29% of the mean size) in rev-vdW-DF2, 0.49 (43%) in r²SCAN+rVV10, 0.33 (29%) in optB88-vdW and 0.29 (25%) in RPBE. In rev-vdW-DF2, all of them were too strong. RPBE's error is mostly that of NH₃ and two alkanes, which it binds too weakly or not at all. In rev-vdW-DF2, 7 differences between them of over 0.2 eV (0.61 on average) were 25% off, and 100% had the right sign. So rev-vdW-DF2 missed our pass mark (0.2 eV and 25%, with differences under 50% off and 85% right in sign). Trends between faces are barely tested. No measured case had a halogen, a precursor or a large ligand, or was on Mo or a compound.", "A random 75 early fragments were searched again, about three times as hard and from another seed. In rev-vdW-DF2 that found a state over 0.1 eV lower (3% of a mean formation energy) in 6 of them, by at most 0.8 eV. The larger ones among them had had about 50 to 65 starts on PET-MAD, where later ones have 112."], "first_starts_that_became_something_else_on_PET-MAD": {"cyclo[CCHCHCHCH]* + H*": 4, "cyclo[CCCHCHCH]* + 2 H*": 1}, "formation_energy_eV": {"reaction": "5 CH4(g) → (Cp)* + 7.5 H2(g)", "rev-vdW-DF2": 3.6, "r²SCAN+rVV10": 4.01, "optB88-vdW": 3.69, "RPBE": 5.55, "range": "1.95 eV, 46% of their mean size (0.41 eV without RPBE)", "signs": "agree"}, "in_rev-vdW-DF2": {"bonded": "C to 1 Rh (×5)", "bonds_to_the_slab_Å": {"C1–Rh(s)": [2.18], "C3–Rh(s)": [2.19], "C5–Rh(s)": [2.2], "C7–Rh(s)": [2.12], "C9–Rh(s)": [2.22]}, "own_bonds_Å": {"C1–C3": 1.48, "C3–C5": 1.44, "C5–C7": 1.48, "C1–C9": 1.44, "C7–C9": 1.48}, "bader_charge_e": -0.12, "bader_charges_e": {"C1": -0.09, "C3": -0.09, "C5": -0.09, "C7": -0.08, "C9": -0.09}, "work_function_eV": {"clean": 5.43, "with_it": 4.56}, "d_band_centre_of_the_bonded_atoms_when_clean_eV": -1.77, "largest_move_of_a_slab_atom_Å": 0.16, "wavenumbers_cm-1": "108 114 128 319 353 373 572 594 747 752 775 785 786 877 880 917 941 972 1021 1032 1220 1253 1282 1326 1350 3038 3075 3080 3086 3094", "structure_Å": "C1 0.00 0.00 2.19; H2 1.01 -0.11 2.60; C3 -0.72 1.29 2.19; H4 -0.27 2.20 2.60; C5 -2.13 1.01 2.17; H6 -2.89 1.70 2.54; C7 -2.33 -0.45 2.11; H8 -3.16 -0.91 2.65; C9 -0.98 -1.05 2.16; H10 -0.81 -2.06 2.53; Rh(s) -0.08 -0.76 0.16; Rh(s) -1.45 1.61 0.16; Rh(s) -2.81 -0.75 0.07"}, "run_times": ["a search for a fragment's poses with the learned potential PET-MAD (74 atoms): 224 s on 16 vCPUs (AMD EPYC).", "relaxations with a learned potential, and not DFT (74 atoms): 10 s on one shared H100.", "rev-vdW-DF2 relaxation of a slab, 3 runs (64 to 74 atoms): 27 to 60 s each on 16 vCPUs (AMD EPYC).", "rev-vdW-DF2 single point on a slab, with a search for lower electronic states, 3 runs (64 to 74 atoms): 21 to 254 s each on 16 vCPUs (AMD EPYC).", "r²SCAN+rVV10 single point on a slab, with a search for lower electronic states, 2 runs (64 to 74 atoms): 103 to 141 s each on 16 vCPUs (AMD EPYC).", "optB88-vdW single point on a slab, with a search for lower electronic states, 2 runs (64 to 74 atoms): 43 to 53 s each on 16 vCPUs (AMD EPYC).", "RPBE single point on a slab, with a search for lower electronic states, 2 runs (64 to 74 atoms): 26 to 44 s each on 16 vCPUs (AMD EPYC).", "rev-vdW-DF2 force constants of an adsorbate by finite differences in the DFT code, 2 runs (74 atoms): 361 to 416 s each on 16 vCPUs (AMD EPYC)."]}